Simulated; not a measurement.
{"what": "Modifying a surface, as before an etch: added I, on bare Si(100), with buckled dimers (p(2×2))", "coverage": "16 I atoms in the cell, which is 13.5 per nm², or 2 for each (1×1) cell of the unreconstructed face", "series": "The coverage changes, through 2, 4, 6, 8, 10, 12 and 16 in the cell.", "method": "Plane-wave PAW DFT in our DFT code, with a smooth cutoff centred on 570 eV, a Γ-centred 3×3 mesh, a dipole correction, and Gaussian smearing of 0.02 eV, extrapolated to zero. Slabs and gases were relaxed in r²SCAN+rVV10. RPBE, rev-vdW-DF2 and HSE06 are single points on the r²SCAN+rVV10 structures and lattice, and of those only rev-vdW-DF2 has dispersion. The cell keeps the untreated lattice, so a modified layer can be strained. Energies have no zero-point, thermal or spin–orbit terms, and none is a barrier. Each slab's energy had a search for lower electronic states, spin-polarised ones included (a lighter one in HSE06). Each gas is the lowest of a few shapes, in each functional's own lowest spin, which needn't be the measured ground state.", "starting_surface": "H₁₆Si₅₆, over 118.2 Å². The slab was cut from the bulk crystal, with 7 atomic layers and an H-capped back. The lowest 2 layers and their H are held. The p(2×2) buckling stands in for the real face's closely related c(4×2).", "search": "Basin hopping with short anneals, on the learned potentials PET-MAD-XS and PET-MAD-S (1.6), which have no spin, tried 13,487 structures, with the added atoms on the surface, in its bonds and beneath it. From the lowest, 400 more were tried on another learned potential. In at least one round the lowest there didn't count, as part of its layer had come off or stood too high. The lowest structures on like materials and with other added elements were also tried here, first on a learned potential. The surface's own atoms could move, but none was added or lost. A structure didn't count if a molecule had come off, if two like added atoms had bonded, if one lay among the held atoms, or if it stood over 6 Å above the starting top. As that limit had refused lower structures here, a last search of 2,221 more, and then on the other potential, allowed 9 Å. DFT calculated 26 of them and relaxed 9, with PET-MAD-S choosing the optimiser's steps. The lowest in this cell needn't be the real surface's form, nor one that it can reach.", "known_errors": "This kind's check against measurements passed for structures, and missed for energies and levels. In r²SCAN+rVV10, 25 bond lengths of adatoms on metals, Si and Ge were off by a mean 1.3% (0.03 Å), and the commonest site was right in all 30 layers, though for I on Ni(100) the lowest structure was a rebuilt one, and not the measured overlayer. It overbound H, O, Cl and I on metals by a mean 12% of the bond to the free atom (0.41 eV in 14 cases, against a mark of 8%), and by 28% in the four with a halogen. On those 14, rev-vdW-DF2 erred by 12% and RPBE by 5%. They take the lowest calculated coverage, which can be below the measured one. In r²SCAN+rVV10, eight changes of a work function, ionisation energy or electron affinity were off by a mean 38% (0.51 eV, against a mark of 25%), and 11 of 12 measured signs were right. The largest error was 87% (2.6 eV), for O on diamond, where the search found a rebuilt layer that the real surface needn't have. No binding energy was checked on a semiconductor. Against nine measured enthalpies of reactions among main-group gases, the bare electronic energies were off by a mean 2% (0.16 eV) in r²SCAN+rVV10, 8% in RPBE, 5% in rev-vdW-DF2 and 2% in HSE06. Against four of tungsten's fluorides, which also lack spin–orbit coupling, r²SCAN+rVV10 overbound by a mean 7% (0.9 eV). Removal energies haven't been checked against measurements, and aren't etch rates. They can jump by several eV between coverages, with how well the hole heals. Of about 1,600 whose remaining atoms another calculation also reached, a fifth were over 10% lower with the rest in its lowest known form. RPBE's removal energies can be far below the others'. In one test each on Si, TiN and HfO₂, relaxing the slabs in RPBE at its own volume raised them by 1, 5 and 19% (up to 0.65 eV), which closed under a fifth of that difference. A second search, twice as hard and from another seed, ended over 0.05 eV a cell above or below the first in 3 of 78 plain overlayers, and in 33 of 76 rebuilt layers. Those 33 differed by a median 3% of the mean reaction energy (0.04 eV), and four by over 10%. On the same structures and one k-point, VASP differed from our DFT code by a mean 0.7% in both 173 reaction energies (0.01 eV) and 100 removal energies (0.03 eV). Lower structures can still have been missed. A rebuilt layer's shift of levels depends on the structure that its search ended in, which all the methods share. In 76 such layers a second search moved it by a mean 22% (0.24 eV) in r²SCAN+rVV10, and by up to 2 eV, with a change of sign. It moved 78 plain overlayers' shifts by a mean 4%, and seven of those by 0.05 to 0.5 eV.", "lowest_structure_in_r²SCAN+rVV10": "Back bonds broken in the cell: 9. Added atoms that lie beneath a neighbour: 0. Atoms other than H, N, O, S and halogens that lie over 1.2 Å from the starting places that they best match: 3 Si (up to 6.0 Å; 3 lifted by over 1.5 Å, and at most 5.4). New bonds among the surface's own atoms: 4 Si–Si. Of the added I, two lie only 3.26 Å apart, against 2.67 in I₂(g). That is beyond our limit for a bond, and they may be partly bonded or only crowded. DFT also reached a lower structure, which doesn't count, as Si₂I₅ had come off it. The lowest that doesn't count lies 0.55 eV a cell below this one (3% of the first reaction's size).", "reaction_energies_eV (negative is downhill)": [{"reaction": "1/2 I₂(g) → I(surface)", "mean_from_the_starting_surface": {"r²SCAN+rVV10": -1.1, "RPBE": -0.53, "rev-vdW-DF2": -1.0, "HSE06": -0.82}, "methods_on_its_sign": "they agree", "mean_from_12_to_16_in_the_cell": {"r²SCAN+rVV10": -0.44, "RPBE": 0.15, "rev-vdW-DF2": -0.44, "HSE06": -0.16}}, {"reaction": "I(g) → I(surface)", "mean_from_the_starting_surface": {"r²SCAN+rVV10": -2.14, "RPBE": -1.52, "rev-vdW-DF2": -2.12, "HSE06": -1.85}, "methods_on_its_sign": "they agree"}, {"reaction": "HI(g) → I(surface) + 1/2 H₂(g)", "mean_from_the_starting_surface": {"r²SCAN+rVV10": -1.05, "RPBE": -0.49, "rev-vdW-DF2": -0.99, "HSE06": -0.74}, "methods_on_its_sign": "they agree"}], "taking_off_an_atom": {"about": "The energy to take one atom of the surface into the gas, alone or with ligands from within 5 Å. PET-MAD-S ranked up to 12 unlike atoms that have enough within that reach, mostly with only their own and the nearest others, and DFT relaxed what the easiest of those left behind. That had no further search, so each value is an upper bound on its reaction's energy in this cell. A lone atom was taken from a modified site. Bonds and moves are net changes, since a like atom can drop into the hole. Only these products were tried.", "from_this_surface": [{"leaves_as": "SiI₃(g)", "its_unpaired_electrons_in_r²SCAN+rVV10": 1, "energy_eV": {"r²SCAN+rVV10": 1.85, "RPBE": 0.27, "rev-vdW-DF2": 1.77, "HSE06": 1.06}, "methods_on_the_sign": "they agree", "bonds_cut": {"Si–Si": 1}, "its_ligands": "It had 3 of its 3 ligands already.", "atoms_tried": 3, "largest_move_of_the_rest_Å": 0.55}, {"leaves_as": "SiI₂(g)", "its_unpaired_electrons_in_r²SCAN+rVV10": 0, "energy_eV": {"r²SCAN+rVV10": 1.92, "RPBE": 0.31, "rev-vdW-DF2": 1.68, "HSE06": 1.04}, "methods_on_the_sign": "they agree", "bonds_cut": {"Si–I": 1, "Si–Si": 1}, "net_bonds_gained_by_the_rest": {"Si–I": 1}, "its_ligands": "It had 2 of its 2 ligands already.", "atoms_tried": 3, "largest_move_of_the_rest_Å": 2.17}, {"leaves_as": "SiI₄(g)", "its_unpaired_electrons_in_r²SCAN+rVV10": 0, "energy_eV": {"r²SCAN+rVV10": 0.65, "RPBE": -1.22, "rev-vdW-DF2": 0.56, "HSE06": -0.43}, "methods_on_the_sign": "they disagree, though the two with dispersion agree", "bonds_cut": {"Si–Si": 1, "Si–I": 1}, "net_bonds_gained_by_the_rest": {"Si–I": 1}, "its_ligands": "It had 3 of its 4 ligands, and took 1 from other atoms.", "atoms_tried": 3, "largest_move_of_the_rest_Å": 1.1}], "from_the_starting_surface": [{"leaves_as": "Si(g)", "its_unpaired_electrons_in_r²SCAN+rVV10": 2, "energy_eV": {"r²SCAN+rVV10": 6.2, "RPBE": 5.56, "rev-vdW-DF2": 5.83, "HSE06": 6.2}, "methods_on_the_sign": "they agree", "bonds_cut": {"Si–Si": 3}, "atoms_tried": 4, "largest_move_of_the_rest_Å": 0.83}]}, "the_modified_layer": {"about": "All in r²SCAN+rVV10, as means over each group. For the surface's own atoms, two numbers are the values before and after the modification. Bonds are judged by distance. A back bond joins two of the starting surface's atoms, other than H and terminal groups, and counts as broken once it's 25% longer or another atom has gone into it. ICOHP (more negative for a stronger covalent bond, and not a bond energy) and the bond order ICOBI come from our DFT code's own, still provisional projection, and compare only between bonds of the same elements. Bader's charges are left out where their basins are in doubt. Löwdin's depend on the projection, and show only trends.", "added_atoms": [{"atoms": "14 I, bonded to 1 Si", "height_over_those_Å": 1.19, "Bader_charge_e": -0.49, "Löwdin_charge_e": -0.04, "I–Si": {"length_Å": 2.468, "range_Å": [2.42, 2.5], "ICOHP_eV": -5.17, "ICOBI": 0.9}}, {"atoms": "2 I, bonded to 2 Si", "height_over_those_Å": 0.94, "Bader_charge_e": -0.43, "Löwdin_charge_e": 0.17, "I–Si": {"length_Å": 2.661, "range_Å": [2.51, 2.84], "ICOHP_eV": -3.3, "ICOBI": 0.59}}], "lowest_and_highest_added_atom_over_the_starting_top_Å": [0.16, 6.52], "mean_distance_to_the_nearest_like_added_atom_Å": {"I": 3.6}, "the_surface's_atoms": [{"atoms": "4 Si, bonded to 1 I of the added atoms", "rise_Å": 0.18, "Bader_charge_e": [-0.16, 0.34], "change_of_Löwdin_charge_e": 0.0, "back_bonds_an_atom": {"before": 3.5, "kept": 2.5, "broken": 1.0, "new": {"Si": 0.5}}, "kept_back_bonds": {"to": "Si", "length_Å": [2.353, 2.395], "ICOHP_eV": [-5.5, -5.18], "ICOBI": [0.956, 0.87]}}, {"atoms": "3 Si, bonded to 2 I of the added atoms", "rise_Å": 0.0, "Bader_charge_e": [0.32, 0.42], "change_of_Löwdin_charge_e": 0.31, "back_bonds_an_atom": {"before": 3.0, "kept": 2.0, "broken": 1.0, "new": {"Si": 0.3}}, "kept_back_bonds": {"to": "Si", "length_Å": [2.377, 2.374], "ICOHP_eV": [-5.32, -5.33], "ICOBI": [0.944, 0.88]}}, {"atoms": "1 lifted Si, bonded to 2 I of the added atoms", "rise_Å": 2.71, "Bader_charge_e": [0.32, 0.95], "change_of_Löwdin_charge_e": 0.33, "back_bonds_an_atom": {"before": 3.0, "kept": 1.0, "broken": 2.0, "new": {"Si": 1.0}}, "kept_back_bonds": {"to": "Si", "length_Å": [2.338, 2.665], "ICOHP_eV": [-5.84, -3.65], "ICOBI": [1.143, 0.677]}}, {"atoms": "2 lifted Si, bonded to 3 I of the added atoms", "rise_Å": 4.6, "Bader_charge_e": [-0.35, 1.39], "change_of_Löwdin_charge_e": 0.12, "back_bonds_an_atom": {"before": 3.0, "kept": 0.0, "broken": 3.0, "new": {"Si": 1.0}}}], "broken_back_bonds_in_the_cell": 9}, "levels_eV": {"about": "The edges are the highest filled and lowest empty levels on the mesh, from the vacuum over the top face. The whole slab's are often states of its untreated back, so the upper half's take only levels with a third or more of their weight above about the starting slab's middle, and can jump by 1 eV or more as a level crosses that share. They are a thin slab's, which may be surface states, and aren't the bulk's ionisation energy or electron affinity.", "edges": {"r²SCAN+rVV10": {"before": {"whole_slab": [-5.34, -4.99], "upper_half": [-5.34, -4.99]}, "after": {"whole_slab": [-5.05, -4.64], "upper_half": [-5.05, -4.64]}}, "HSE06": {"before": {"whole_slab": [-5.5, -4.79], "upper_half": [-5.5, -4.79]}, "after": {"whole_slab": [-5.18, -4.53], "upper_half": [-5.18, -4.53]}}}, "rise_of_the_vacuum_level_over_the_held_atoms'_potential": {"r²SCAN+rVV10": 0.13, "RPBE": 0.13, "rev-vdW-DF2": 0.19, "HSE06": 0.16}}, "other_structures": {"others_that_r²SCAN+rVV10_relaxed_to_within_0.01_to_0.2_eV_a_cell": 1, "some_with_other_sites_or_bonds (which needn't be the next lowest)": [{"r²SCAN+rVV10_energy_above_this_one_eV_a_cell": 0.66, "added_atoms": "13 I bonded to 1 Si; 2 I bonded to 2 Si; 1 I bonded to 2 Si, with at least one of those over 0.6 Å above it. Broken bonds of the surface's own: 9. New ones: 4."}]}, "structure": {"about": "Relaxed in r²SCAN+rVV10, in Cartesian Å, and without its 48 deepest atoms.", "cell": [[10.872, 0.0, 0.0], [0.0, 10.872, 0.0], [0.0, 0.0, 29.0]], "added": ["I 4.51 3.30 17.74", "I 5.01 7.06 16.90", "I 9.99 0.73 15.48", "I 7.50 4.28 15.47", "I 1.68 4.87 15.36", "I 9.43 7.72 15.32", "I 2.18 9.32 15.08", "I 4.06 1.96 14.05", "I 5.73 7.65 13.42", "I 7.16 0.70 12.84", "I 9.90 3.86 12.76", "I 1.55 6.87 12.27", "I 1.20 0.99 12.11", "I 8.94 7.23 11.70", "I 6.49 4.43 11.70", "I 3.73 9.94 11.39"], "others": ["Si 5.12 4.81 15.88", "Si 10.72 9.56 14.32", "Si 3.68 4.40 13.93", "Si 10.47 9.62 11.83", "Si 3.09 5.12 11.44", "Si 8.51 10.71 11.01", "Si 5.44 8.21 11.01", "Si 10.85 2.76 10.82", "Si 4.14 6.61 9.85", "Si 1.62 4.05 9.80", "Si 4.55 1.83 9.78", "Si 0.70 8.99 9.71", "Si 6.96 9.49 9.70", "Si 9.45 1.40 9.57", "Si 6.18 3.52 9.40", "Si 9.96 7.25 9.39", "Si 2.66 8.07 8.59", "Si 5.49 0.08 8.46", "Si 0.13 5.38 8.44", "Si 2.87 2.66 8.35", "Si 10.85 10.82 8.34", "Si 8.08 2.73 8.28", "Si 5.38 5.39 8.27", "Si 8.17 8.16 8.21"]}, "beyond_DFT": {"method": "The RPA is exact exchange and the random-phase approximation's correlation on PBEsol's orbitals, in our DFT code, as single points without spin on the r²SCAN+rVV10 structures, and rSE adds renormalised single excitations. The slabs have one shifted k-point, or 2×2 where that needed a large correction, and 10 Å or more of vacuum, and the response a cutoff of 200 eV, with our DFT code's own corrections for the mesh and that cutoff. A 2×2 mesh moved three such energies by at most 2%, and six with large corrections by 1 to 22% (about 0.02 eV at most). 400 eV moved three on Si(100) by about 1%. These values haven't been checked against measurements.", "k_mesh": "1×1", "reaction": "1/2 I₂(g) → I(surface)", "mean_from_the_starting_surface_eV": {"RPA": -1.0, "RPA+rSE": -1.08}}, "second_code": {"method": "r²SCAN+rVV10 single points on the same structures, in our DFT code and in VASP (600 eV), in eV. Both use one k-point, so they compare the codes and aren't converged values.", "1/2 I₂(g) → I(surface)": {"our DFT code": -1.09, "VASP": -1.09}, "taking off SiI₄(g)": {"our DFT code": 0.68, "VASP": 0.63}}, "run_times": ["r²SCAN+rVV10 relaxation of the starting surface in our DFT code, with other functionals' single points (72 atoms): 426 s on 16 vCPUs (AMD EPYC).", "r²SCAN+rVV10 relaxations of a gas in our DFT code, with other functionals' single points, 8 runs (1 to 5 atoms): 29 to 745 s each on 8 vCPUs (AMD EPYC, Intel Xeon).", "r²SCAN+rVV10 relaxations with the treatment undone, in our DFT code (72 atoms): 481 s on 16 vCPUs (AMD EPYC 9755).", "r²SCAN+rVV10 relaxations of the surfaces that products leave behind, in our DFT code, with other functionals' single points, 2 runs (71 to 85 atoms): 1,084 to 8,453 s each on 16 vCPUs (AMD EPYC, Intel Xeon Platinum 8488C).", "HSE06 single points in our DFT code, from r²SCAN+rVV10's states (71 atoms): 52 s on one H200.", "basin hopping on the learned potentials PET-MAD-XS and PET-MAD-S (1.6), 3 runs (88 atoms): 1,633 to 2,942 s each on 16 vCPUs (AMD EPYC).", "relaxations with a learned potential, and not DFT, 7 runs (88 atoms): 1 to 19 s each on one shared H100.", "r²SCAN+rVV10 relaxations of a coverage's candidates in our DFT code, with other functionals' single points, 2 runs (88 atoms): 2,592 to 4,291 s each on 16 vCPUs (Intel Xeon, Intel Xeon 6975P-C).", "HSE06 single points in our DFT code, from r²SCAN+rVV10's states (88 atoms): 113 s on one H100.", "a look for atoms to remove, on the learned potential PET-MAD-S (1.6): 44 s on 16 vCPUs (AMD EPYC).", "single point with r²SCAN+rVV10 in our DFT code, 3 runs (72 to 88 atoms): 63 to 177 s each on 16 vCPUs (AMD EPYC, AMD EPYC 9755).", "the RPA on PBEsol's orbitals, in our DFT code, 3 runs (2 to 88 atoms): 19 to 76 s each on one H100."]}